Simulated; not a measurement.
{"formula": "La5AuSe4", "space_group": "Immm", "property": "surface energy and work function", "of": {"face": "(0 0 1)", "terminations": ["half a plane of LaSe, with LaSe at 2.17 Å, LaSe at 4.34 Å and LaSe at 6.51 Å beneath it as cut", "half a plane of LaSe, with LaAu at 2.18 Å beneath it as cut"]}, "method": {"name": "r²SCAN+rVV10 on a slab", "program": "dft", "known_error": "In our r²SCAN tests, work functions were 0.2 eV too low on average and up to 0.7 (37 faces of 16 crystals), and five elements' mean surface energies within 21% of measurement; compounds' are untested."}, "notes": ["The surface stress is rough: in our test on one face of a metal, it went from 0.8 to 1.9 N/m with the mesh and the thickness.", "The cut leaves half of one plane on each side, and a face that ends in a whole plane can have very different values.", "The cut breaks 11.4 La–Se (3.02 to 3.07 Å) and 3.8 La–Au (3.05 Å) bonds per nm², for the two new faces together.", "The slab's two sides differ, so its energy and stress are their means, and any pair of numbers is in the order of the terminations.", "The slab is bare and stoichiometric. A learned potential (PET-OMat) chose its cut and starting positions, from which r²SCAN+rVV10 relaxed it, with its middle held. A reconstruction may have been missed, and no other thickness was tried.", "The values leave out spin–orbit coupling."], "values": {"mean_surface_energy_J_per_m2": 1.12, "work_function_eV": [2.22, 2.79], "mean_tensile_surface_stress_averaged_over_directions_N_per_m": 0.9, "outer_atoms_move_out_from_slab_middle_A": [{"Se": 0.04, "La": -0.39}, {"Se": -0.06, "La": -0.29}]}, "structure": {"cell": {"a": 4.279, "b": 6.144, "c": 21.75}, "sites": [["La", "2a", 0, 0, 0], ["La", "4i", 0, 0, 0.199], ["La", "4i", 0, 0, 0.4002], ["Au", "2d", 0.5, 0, 0.5], ["Se", "4j", 0.5, 0, 0.1011], ["Se", "4j", 0.5, 0, 0.299]], "relaxed_in": "r²SCAN+rVV10", "starting_structure": "a calculated one from the Alexandria database", "slab": {"atoms": 20, "thickness_A": 10.9, "surface_cell": {"a": 6.14, "b": 8.56, "gamma": 90.0}}}, "ground_state": {"method": "r²SCAN+rVV10", "program": "dft", "energy_above_hull_meV_per_atom": 24, "magnetic_order": "none"}, "notes_on_the_results": {"notes": ["Another cut of this face gives 1.08 J/m², as the mean of its two sides.", "Another cut of this face gives 1.03 J/m², as the mean of its two sides.", "Another cut of this face gives 1.2 J/m²."]}, "run_times": {"this_property": ["The learned potential PET-OMat, first guess at the structure, which DFT may not use (10 atoms): 8 s on 4 vCPUs (AMD EPYC).", "The learned potential PET-OMat, screening and relaxations of candidate slabs, 3 runs (at most 112 atoms): from 25 s (1 face) to 3.8 min (14 faces) on 16 vCPUs, summing to 5.2 min.", "r²SCAN+rVV10 relaxation in a fixed cell, 7 runs (cell with vacuum): from 19 s (10 atoms, 54 k-points, 5 steps) to 2.1 min (60 atoms, 18 k-points, 5 steps) on 16 vCPUs, summing to 9.2 min.", "r²SCAN+rVV10 single point, 12 runs: from 28 s (10 atoms, 702 k-points) to 2.5 min (20 atoms, 378 k-points) on 16 vCPUs, summing to 12 min.", "Together these used 7.2 vCPU-hours.", "These runs were for 7 cuts of its faces together."]}}